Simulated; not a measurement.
{"series": "Ni(dmap)2* → Ni(CH3N(CH3)CHCH(CH3)O)(dmap)* + H* (dmap is 1-dimethylamino-2-propoxide, C5H12NO), on the clean faces of conductors", "what_changes": "the face", "about": "These values are gathered from the members' own records, and the series may have further members that aren't given here. A pair of members is compared in the methods that have both. The methods disagree on it if two put it in opposite orders, each by more than any stated margin, and it's otherwise too close to tell if one is within that margin. Signs are counted likewise. A percentage is null where the mean size is within the margin. Agreement between methods doesn't show that they're right.", "quantities": [{"quantity": "the reaction's energy, in eV", "methods_and_checks": ["Plane-wave PAW DFT. rev-vdW-DF2 made the structures and vibrations, from starts that learned potentials proposed, and r²SCAN+rVV10, optB88-vdW and RPBE are single points on those structures. optB88-vdW is close kin to rev-vdW-DF2, so their agreement shows little, and RPBE has no dispersion, so it binds large fragments too weakly. A star marks what is adsorbed. Each fragment is alone in its cell on a clean face, where a film that grows is crowded and rough. Energies are electronic, with no zero-point energy unless they say so. Against 9 binding energies of H, O and small molecules on Ru, Rh and Ir, derived from measurements, the mean absolute error was 0.33 eV (29% of the mean size) in rev-vdW-DF2, 0.49 (43%) in r²SCAN+rVV10, 0.33 (29%) in optB88-vdW and 0.29 (25%) in RPBE. In rev-vdW-DF2, all of them were too strong. RPBE's error is mostly that of NH₃ and two alkanes, which it binds too weakly or not at all. In rev-vdW-DF2, 7 differences between them of over 0.2 eV (0.61 on average) were 25% off, and 100% had the right sign. So rev-vdW-DF2 missed our pass mark (0.2 eV and 25%, with differences under 50% off and 85% right in sign). Trends between faces are barely tested. No measured case had a halogen, a precursor or a large ligand, or was on Mo or a compound. In all 26 whole reactions that were checked against tabulated enthalpies (of metal halides, carbonyls and RuO₄), all four methods put the way from the gaseous precursor to the film too far uphill, by a mean 1.6 to 1.9 eV a molecule (47% to 57% of the mean size). Their spread doesn't show this error, and how it's shared among the steps is unknown."], "members": [{"member": "NiSi(111)", "rev-vdW-DF2": 0.35, "r²SCAN+rVV10": 0.35, "optB88-vdW": 0.34, "RPBE": 0.56}, {"member": "NiSi₂(111)", "note": "Ni(dmap)2* is taken as it lands from the gas, with no full bond from its Ni to the slab. A form with one may be much lower, and may be the one in which it lands on another face.", "rev-vdW-DF2": -1.54, "r²SCAN+rVV10": -1.81, "optB88-vdW": -1.53, "RPBE": -0.91}], "agreement": {"margin": 0.05, "all methods but RPBE": {"on_each_member's_sign": {"agree": 2, "disagree": 0}, "on_each_pair's_order": {"agree": 1, "disagree": 0}}, "all methods": {"on_each_member's_sign": {"agree": 2, "disagree": 0}, "on_each_pair's_order": {"agree": 1, "disagree": 0}}, "r²SCAN+rVV10 against rev-vdW-DF2": {"on_each_member's_sign": {"agree": 2, "disagree": 0}, "on_each_pair's_order": {"agree": 1, "disagree": 0}, "mean_difference": -0.135, "mean_absolute_difference_as_percent_of_the_mean_size": 14.3, "mean_absolute_difference_in_changes_between_members_as_percent_of_their_mean_size": 14.3}, "optB88-vdW against rev-vdW-DF2": {"on_each_member's_sign": {"agree": 2, "disagree": 0}, "on_each_pair's_order": {"agree": 1, "disagree": 0}, "mean_difference": 0.0, "mean_absolute_difference_as_percent_of_the_mean_size": 1.1, "mean_absolute_difference_in_changes_between_members_as_percent_of_their_mean_size": 1.1}, "RPBE against rev-vdW-DF2": {"on_each_member's_sign": {"agree": 2, "disagree": 0}, "on_each_pair's_order": {"agree": 1, "disagree": 0}, "mean_difference": 0.42, "mean_absolute_difference_as_percent_of_the_mean_size": 44.4, "mean_absolute_difference_in_changes_between_members_as_percent_of_their_mean_size": 22.2}}}, {"quantity": "the barrier, as the rise from the reactants to the highest of them, the top and the products, in eV", "methods_and_checks": ["Plane-wave PAW DFT. rev-vdW-DF2 made the structures and vibrations, from starts that learned potentials proposed, and r²SCAN+rVV10, optB88-vdW and RPBE are single points on those structures. optB88-vdW is close kin to rev-vdW-DF2, so their agreement shows little, and RPBE has no dispersion, so it binds large fragments too weakly. A star marks what is adsorbed. Each fragment is alone in its cell on a clean face, where a film that grows is crowded and rough. Energies are electronic, with no zero-point energy unless they say so. Against 15 barriers of small molecules on Ru, Rh, Ir and NiAl, derived from measurements (three are those of functionals that match molecular beams, one of them RPBE), the mean absolute error was 0.41 eV (46% of the mean size) in rev-vdW-DF2, 0.50 (55%) in r²SCAN+rVV10, 0.35 (39%) in optB88-vdW and 0.16 (18%) in RPBE. On average rev-vdW-DF2 put the 7 from the gas 0.56 eV (77%) too low, the 5 splittings on the surface 0.29 eV (31%) too low and the 3 recombinations 0.28 eV (22%) too high. In rev-vdW-DF2, 29 differences between them of over 0.2 eV (0.87 on average) were 58% off, and 86% had the right sign. So rev-vdW-DF2 missed our pass mark (0.2 eV and 25%, with differences under 50% off and 85% right in sign). RPBE met it. Trends between faces are barely tested. No measured case had a halogen, a precursor or a large ligand, or was on Mo or a silicide. In all 26 whole reactions that were checked against tabulated enthalpies (of metal halides, carbonyls and RuO₄), all four methods put the way from the gaseous precursor to the film too far uphill, by a mean 1.6 to 1.9 eV a molecule (47% to 57% of the mean size). Their spread doesn't show this error, and how it's shared among the steps is unknown."], "members": [{"member": "NiSi(111)", "rev-vdW-DF2": 2.13, "r²SCAN+rVV10": 2.24, "optB88-vdW": 2.23, "RPBE": 2.57}, {"member": "NiSi₂(111)", "note": "Ni(dmap)2* is taken as it lands from the gas, with no full bond from its Ni to the slab. A form with one may be much lower, and may be the one in which it lands on another face.", "rev-vdW-DF2": 2.01, "r²SCAN+rVV10": 2.17, "optB88-vdW": 2.01, "RPBE": 2.16}], "agreement": {"margin": 0.05, "all methods but RPBE": {"on_each_member's_sign": {"agree": 2, "disagree": 0}, "on_each_pair's_order": {"agree": 1, "disagree": 0}}, "all methods": {"on_each_member's_sign": {"agree": 2, "disagree": 0}, "on_each_pair's_order": {"agree": 1, "disagree": 0}}, "r²SCAN+rVV10 against rev-vdW-DF2": {"on_each_member's_sign": {"agree": 2, "disagree": 0}, "on_each_pair's_order": {"agree": 1, "disagree": 0}, "mean_difference": 0.135, "mean_absolute_difference_as_percent_of_the_mean_size": 6.5, "mean_absolute_difference_in_changes_between_members_as_percent_of_their_mean_size": 41.7}, "optB88-vdW against rev-vdW-DF2": {"on_each_member's_sign": {"agree": 2, "disagree": 0}, "on_each_pair's_order": {"agree": 1, "disagree": 0}, "mean_difference": 0.05, "mean_absolute_difference_as_percent_of_the_mean_size": 2.4, "mean_absolute_difference_in_changes_between_members_as_percent_of_their_mean_size": 83.3}, "RPBE against rev-vdW-DF2": {"on_each_member's_sign": {"agree": 2, "disagree": 0}, "on_each_pair's_order": {"agree": 1, "disagree": 0}, "mean_difference": 0.295, "mean_absolute_difference_as_percent_of_the_mean_size": 14.3, "mean_absolute_difference_in_changes_between_members_as_percent_of_their_mean_size": 241.7}}}]}